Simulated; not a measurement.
{"material": "amorphous Al₉₀La₁₀ oxide", "family": "amorphous high-κ oxides", "design": {"base": "Al", "second": "La", "second_percent": 10, "third": null, "third_percent": 0, "fourth": null, "fourth_percent": 0, "nitrogen": 0}, "nominal_atomic_percent": {"Al": 36.0, "La": 4.0, "O": 60.0}, "method": "One cell of this glass, which learned potentials quenched from the melt and DFT then relaxed. One cell's values scatter about the glass's. Springs kept the hot anions from pairing. So fast a quench leaves more disorder than a real glass has, and the composition may really crystallise or unmix. VASP then calculated the cells in r²SCAN+rVV10 at one k-point, without spin. A cell counts as relaxed if no force is over 0.15 eV/Å. A learned potential proposes how the ions follow a strain or a field, and directions in which it slides are pinned. That can leave one cell's modulus a fifth too high. The moduli are Voigt's averages, an upper bound. Neighbours are counted within 1.32 times the cation's usual distance to its three nearest anions, and their means are over the cations. The mean bond length averages each kind of bond's median. The formation energy is from the elements' crystals and molecules, whose runs had their own cutoff and k-meshes, with no correction. ε∞ and the Born charges are plain r²SCAN's. The spectrum is VASP's r²SCAN+U, with a U of 3 eV on La's 4f shell, in Dudarev's form. It is of independent electrons on a 2×2×2 mesh, with the empty bands raised by HSE06's shift from r²SCAN+U's levels. Tauc's line is fitted where α is 30,000 to 200,000 per cm, and no gap is given where it ends well below the cells' lowest transitions. The index is at 633 nm, from ε∞ in a finite field, with that spectrum's dispersion.", "check_against_measurements": {"summary": "Against measurements on dense films and bulk glasses of oxides and oxynitrides, this method's mean error, and its root-mean-square error in a change, were: density 1% low and 5% (45 cases); Young's modulus 18% low and 21% (29 cases); index 1% high and 3% (34 cases); dielectric constant κ 3% low and 37% (76 cases); Tauc gap 13% low and 23% (31 cases, and 1 with no value). Over amorphous materials of all sorts, they were 1% high and 2% for 50 bond lengths, and 1% high and 13% for 53 coordination numbers. No formation energy or thermal conductivity was compared. Those cases had no U on La, so the Tauc gap and the index with it haven't been compared with measurements.", "properties": {"density": {"bar": "met", "least_change_taken_as_resolved": "12%"}, "Young's modulus": {"bar": "missed, with an error in a change of 21% (23% among films), against a bar of 11% and 64% for predicting no change", "least_change_taken_as_resolved": "26%"}, "refractive index": {"bar": "missed, with an error in a change of 4.1% among films, against a bar of 3.5% and 19% for predicting no change", "least_change_taken_as_resolved": "7%"}, "dielectric constant κ": {"bar": "missed, with an error in a change of 37% (45% among films), against a bar of 15% and 90% for predicting no change", "least_change_taken_as_resolved": "57%"}, "Tauc gap": {"bar": "missed, with an error in a change of 23%, against a bar of 9% and 39% for predicting no change", "least_change_taken_as_resolved": "26%"}, "mean bond length": {"bar": "missed, with an error in a change of 2.7% among films, against a bar of 2% and 22% for predicting no change", "least_change_taken_as_resolved": "4%"}, "mean coordination number": {"bar": "missed, with an error in a change of 13% (15% among films), against a bar of 10% and 69% for predicting no change", "least_change_taken_as_resolved": "17%"}}}, "atoms_in_the_cell": {"Al": 36, "La": 4, "O": 60}, "density_g_per_cm3": 3.599, "youngs_modulus_gpa": 156.112, "mean_coordination": 4.825, "mean_bond_length_angstrom": 1.915, "formation_energy_ev_per_atom": -3.288, "static_dielectric_constant": 9.641, "refractive_index": 1.721, "tauc_gap_ev": 5.893, "bulk_modulus_gpa": 114.799, "shear_modulus_gpa": 61.299, "electronic_dielectric_constant": 2.913, "hse06_gap_between_levels_at_gamma_ev": 5.701, "failures": [], "structure_from_the_learned_potential": {"cubic_cell_side_angstrom": 10.468, "positions_angstrom": {"Al": [[7.116, 9.757, 4.788], [9.159, 4.07, 0.194], [0.485, 1.302, 4.046], [1.046, 4.925, 9.09], [8.849, 1.545, 1.729], [8.773, 9.297, 10.083], [3.572, 0.987, 6.488], [3.698, 8.834, 7.883], [1.27, 6.479, 4.63], [4.986, 0.907, 9.221], [5.612, 8.638, 10.442], [8.816, 2.657, 4.805], [9.742, 5.391, 3.091], [1.31, 2.568, 1.106], [7.301, 7.607, 1.894], [5.166, 10.291, 2.165], [6.884, 1.945, 6.645], [2.171, 5.055, 1.707], [1.912, 0.631, 8.967], [3.32, 3.843, 5.61], [5.211, 7.105, 5.571], [2.622, 6.067, 7.019], [7.009, 9.998, 7.991], [7.049, 2.895, 9.244], [9.935, 6.833, 0.212], [2.756, 9.681, 4.427], [3.581, 7.497, 2.883], [5.951, 5.306, 0.124], [5.647, 2.669, 1.215], [2.574, 7.313, 10.273], [0.916, 2.709, 6.717], [8.347, 7.488, 4.759], [3.191, 2.162, 3.092], [5.444, 4.79, 7.48], [5.323, 1.651, 4.444], [9.338, 1.503, 8.181]], "La": [[0.17, 8.901, 7.066], [7.959, 6.407, 8.228], [10.463, 9.056, 2.572], [6.354, 4.705, 3.736]], "O": [[4.039, 8.097, 9.706], [3.148, 9.723, 6.226], [6.045, 0.171, 3.769], [0.614, 1.281, 7.794], [6.294, 6.91, 0.633], [1.234, 7.072, 6.38], [3.452, 1.176, 8.312], [8.724, 2.187, 6.646], [9.614, 7.913, 9.215], [3.977, 7.323, 6.861], [6.124, 5.669, 6.094], [9.996, 6.874, 4.132], [9.26, 1.343, 3.49], [1.018, 7.548, 0.672], [3.785, 4.551, 7.151], [1.529, 1.513, 2.684], [4.705, 1.623, 2.281], [2.134, 7.888, 3.887], [5.194, 9.802, 8.07], [8.896, 10.294, 8.502], [7.284, 2.231, 1.55], [9.364, 5.493, 1.379], [5.445, 4.391, 1.543], [8.86, 2.654, 9.393], [2.176, 6.264, 8.848], [7.116, 8.801, 9.389], [6.553, 8.177, 5.305], [9.234, 0.023, 0.904], [3.216, 6.496, 1.409], [1.597, 1.301, 0.001], [8.828, 8.012, 1.092], [0.938, 4.174, 7.574], [3.777, 9.279, 2.807], [9.836, 5.384, 9.479], [5.029, 10.396, 0.253], [8.792, 7.455, 6.482], [2.741, 3.442, 1.988], [1.429, 4.333, 0.221], [7.602, 6.645, 3.319], [5.383, 2.574, 9.968], [8.591, 9.117, 4.044], [1.08, 5.385, 3.041], [2.514, 2.381, 6.128], [6.956, 2.527, 4.821], [7.31, 0.072, 6.321], [4.301, 3.269, 4.245], [0.981, 10.169, 4.574], [2.407, 5.274, 5.293], [3.527, 0.889, 4.384], [6.664, 3.546, 7.61], [6.724, 1.235, 8.491], [7.444, 4.429, 10.189], [0.181, 2.624, 5.129], [5.159, 1.638, 6.233], [9.989, 2.862, 1.28], [2.019, 9.341, 8.597], [6.286, 8.999, 1.731], [4.678, 6.658, 3.939], [5.618, 5.71, 8.919], [8.774, 4.244, 3.991]]}}, "structure_relaxed_by_dft": {"cubic_cell_side_angstrom": 10.469, "positions_angstrom": {"Al": [[7.126, 9.771, 4.797], [9.165, 4.072, 0.186], [0.479, 1.302, 4.024], [1.052, 4.915, 9.092], [8.857, 1.522, 1.695], [8.784, 9.289, 10.088], [3.573, 0.985, 6.463], [3.698, 8.842, 7.888], [1.266, 6.481, 4.632], [4.982, 0.909, 9.214], [5.606, 8.646, 10.454], [8.813, 2.66, 4.793], [9.732, 5.399, 3.092], [1.31, 2.586, 1.104], [7.298, 7.608, 1.894], [5.176, 10.301, 2.169], [6.884, 1.949, 6.652], [2.171, 5.059, 1.717], [1.911, 0.642, 8.95], [3.306, 3.844, 5.612], [5.212, 7.122, 5.587], [2.625, 6.073, 7.019], [7.013, 10.003, 8.004], [7.049, 2.891, 9.269], [9.942, 6.83, 0.21], [2.761, 9.68, 4.425], [3.587, 7.506, 2.886], [5.945, 5.304, 0.139], [5.641, 2.645, 1.197], [2.589, 7.297, 10.28], [0.906, 2.698, 6.706], [8.343, 7.493, 4.772], [3.188, 2.158, 3.094], [5.435, 4.778, 7.494], [5.324, 1.656, 4.445], [9.336, 1.504, 8.179]], "La": [[0.156, 8.897, 7.079], [7.933, 6.399, 8.242], [0.003, 9.032, 2.577], [6.335, 4.729, 3.764]], "O": [[4.034, 8.109, 9.713], [3.171, 9.717, 6.215], [6.052, 0.179, 3.775], [0.607, 1.272, 7.781], [6.282, 6.913, 0.64], [1.246, 7.088, 6.38], [3.455, 1.169, 8.29], [8.726, 2.201, 6.642], [9.615, 7.91, 9.217], [3.985, 7.325, 6.88], [6.119, 5.679, 6.116], [9.989, 6.872, 4.147], [9.25, 1.353, 3.463], [1.03, 7.544, 0.669], [3.778, 4.553, 7.151], [1.528, 1.502, 2.662], [4.713, 1.627, 2.296], [2.13, 7.891, 3.879], [5.202, 9.795, 8.078], [8.894, 10.296, 8.513], [7.277, 2.128, 1.404], [9.363, 5.496, 1.377], [5.479, 4.366, 1.561], [8.87, 2.668, 9.382], [2.187, 6.253, 8.849], [7.116, 8.82, 9.415], [6.55, 8.192, 5.311], [9.289, 0.0, 0.895], [3.227, 6.492, 1.418], [1.621, 1.347, 10.442], [8.823, 8.004, 1.088], [0.947, 4.151, 7.584], [3.784, 9.288, 2.814], [9.846, 5.383, 9.478], [5.021, 10.411, 0.258], [8.776, 7.444, 6.497], [2.737, 3.448, 2.005], [1.428, 4.338, 0.23], [7.602, 6.657, 3.326], [5.346, 2.587, 9.949], [8.608, 9.126, 4.075], [1.07, 5.396, 3.042], [2.507, 2.378, 6.124], [6.958, 2.532, 4.817], [7.321, 0.084, 6.333], [4.302, 3.272, 4.259], [0.984, 10.171, 4.558], [2.396, 5.274, 5.294], [3.523, 0.893, 4.385], [6.66, 3.54, 7.622], [6.726, 1.236, 8.507], [7.444, 4.432, 10.198], [0.176, 2.616, 5.116], [5.165, 1.631, 6.233], [9.984, 2.859, 1.273], [2.02, 9.357, 8.579], [6.295, 9.01, 1.734], [4.672, 6.673, 3.962], [5.608, 5.697, 8.935], [8.765, 4.251, 3.993]]}}, "run_times": ["melt and quench on the learned potential PET-MAD-S 1.6 (with VASP's single points, to correct its pressure), 6 runs (100 atoms): 3,091 to 5,329 s each on 4 vCPUs (AMD EPYC, Intel Xeon).", "r²SCAN+rVV10 relaxation in VASP, 6 runs (100 atoms): 282 to 1,066 s each on 16 vCPUs (AMD EPYC, Intel Xeon).", "r²SCAN response to a field in VASP, 4 runs (100 atoms): 1,455 to 1,834 s each on 16 vCPUs (AMD EPYC).", "r²SCAN+rVV10 force constants in VASP, 4 runs (100 atoms): 581 to 779 s each on 16 vCPUs (AMD EPYC).", "r²SCAN+rVV10 elastic constants in VASP, 6 runs (100 atoms): 718 to 1,383 s each on 16 vCPUs (AMD EPYC, Intel Xeon).", "HSE06 levels in VASP, 4 runs (100 atoms): 159 to 311 s each on 16 vCPUs (AMD EPYC).", "r²SCAN+U levels in VASP, 4 runs (100 atoms): 116 to 191 s each on 4 vCPUs (AMD EPYC, Intel Xeon).", "r²SCAN+U optical spectrum in VASP, 4 runs (100 atoms): 372 to 498 s each on 16 vCPUs (AMD EPYC, Intel Xeon)."]}